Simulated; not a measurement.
{"formula": "Pb(OH)I", "space_group": "Pnma", "property": "Seebeck coefficient against doping and temperature", "of": {"carriers": "holes"}, "method": {"name": "Boltzmann equation at a constant relaxation time, on HSE06's bands with spin–orbit coupling, as our own script fitted them to its levels and r²SCAN's", "program": "The DFT code and BoltzTraP2 26.3.1", "known_error": "In our only tests with gaps over 1 eV in r²SCAN, on three oxides and TiCoSb, whose gaps reach 2.2 eV, it fell short of all 14 measured coefficients, typically by a third. Our checks add no k-points between the lines that a note describes, so a value can occasionally be off by several times what they show, above all where many bands cross near an edge, as in a supercell."}, "notes": ["Each mass is that of one parabolic band with as many holes and the same conductivity or Seebeck coefficient.", "The values without an axis are for grains of all orientations side by side.", "While one sign of carrier conducts, the coefficient depends on how the relaxation time changes with energy, and not on its length. The second set of values has scattering in proportion to the density of states, which in doped crystals missed measurements by more, nearly always falling short, and sometimes had the wrong sign.", "Doping only moves the Fermi level in the static crystal's bands, which is crude at 10²¹ per cm³. Phonon drag and polarons are left out, and whether the crystal can be so doped or so heated isn't calculated.", "The remaining notes are on the crystal's structure and ground state.", "The gap in r²SCAN is typically 20 to 30% too narrow, by our tests.", "With spin–orbit coupling a gap in r²SCAN is usually too narrow, so it needn't be nearer the real one than the gap without."], "caution": "Some of these results are doubtful; see the notes after them.", "values": {"net_doping_per_cm3": [1e+18, 1e+19, 1e+20, 1e+21], "seebeck_coefficient_microvolt_per_K": {"300 K": [606, 409, 224, 93], "600 K": [726, 528, 333, 160], "900 K": [787, 589, 392, 205]}, "seebeck_coefficient_with_scattering_by_density_of_states_microvolt_per_K": {"300 K": [524, 327, 143, 32], "600 K": [639, 441, 248, 93], "900 K": [711, 513, 318, 144]}, "seebeck_coefficient_by_axis_microvolt_per_K": {"a": {"300 K": [639, 442, 255, 99], "600 K": [744, 545, 349, 166], "900 K": [795, 596, 399, 208]}, "b": {"300 K": [594, 396, 209, 82], "600 K": [710, 512, 318, 151], "900 K": [778, 580, 384, 201]}, "c": {"300 K": [602, 407, 233, 125], "600 K": [754, 556, 362, 184], "900 K": [804, 606, 408, 215]}}, "conductivity_over_relaxation_time_1e18_per_ohm_m_s": {"300 K": [0.013, 0.13, 1.3, 9.1], "600 K": [0.0096, 0.096, 0.94, 8.0], "900 K": [0.0079, 0.079, 0.78, 7.1]}, "conductivity_over_relaxation_time_by_axis_1e18_per_ohm_m_s": {"a": {"300 K": [0.01, 0.1, 1.0, 9.4], "600 K": [0.0089, 0.089, 0.88, 8.1], "900 K": [0.0077, 0.077, 0.76, 7.2]}, "b": {"300 K": [0.027, 0.26, 2.4, 15], "600 K": [0.017, 0.17, 1.6, 13], "900 K": [0.013, 0.13, 1.3, 11]}, "c": {"300 K": [0.004, 0.039, 0.35, 3.2], "600 K": [0.0033, 0.033, 0.32, 3.1], "900 K": [0.003, 0.03, 0.3, 2.9]}}, "fermi_level_below_the_valence_band_top_eV": {"300 K": [-0.12, -0.06, 0.01, 0.11], "600 K": [-0.3, -0.19, -0.06, 0.08], "900 K": [-0.52, -0.34, -0.16, 0.04]}, "conductivity_mass_in_electron_masses": {"300 K": [2.1, 2.1, 2.2, 3.1], "600 K": [2.9, 2.9, 3.0, 3.5], "900 K": [3.6, 3.6, 3.6, 4.0]}, "seebeck_mass_in_electron_masses": {"300 K": [2.4, 2.4, 2.5, 3.3], "600 K": [3.0, 3.0, 3.1, 3.4], "900 K": [3.2, 3.2, 3.3, 3.3]}, "highest_power_factor_over_relaxation_time_1e10_W_per_m_K2_s": {"300 K": 8.1, "600 K": 21, "900 K": 30}, "doping_at_that_power_factor_per_cm3": {"300 K": 6e+20, "600 K": 1e+21, "900 K": 1e+21}, "seebeck_coefficient_at_that_power_factor_microvolt_per_K": {"300 K": 113, "600 K": 160, "900 K": 205}, "gap_of_these_bands_eV": 3.07}, "structure": {"cell": {"a": 7.915, "b": 4.233, "c": 10.557}, "sites": [["Pb", "4c", 0.1803, 0.25, 0.0794], ["O", "4c", 0.3858, 0.25, 0.4656], ["H", "4c", 0.3146, 0.25, 0.3911], ["I", "4c", 0.4483, 0.25, 0.8189]], "relaxed_in": "r²SCAN", "starting_structure": "a measured one from the Crystallography Open Database"}, "ground_state": {"method": "r²SCAN", "program": "dft", "energy_above_hull_meV_per_atom": 0, "magnetic_order": "none"}, "notes_on_the_results": {"notes": ["The bands are r²SCAN's, corrected by a fit to HSE06's own levels at 38 k-points. Near the edges the fit misses a point that is left out of it by about 2 meV, on average.", "The bands have a gap of 3.07 eV, against a gap of 2.63 eV in r²SCAN with spin–orbit coupling.", "Within 0.3 eV of their top, the valence bands have maxima at Γ (one valley), at the zone-boundary point k = (0, 0, 0.5) (one valley, 0.06 eV lower), at a point near k = (0, 0, 0.25) (2 valleys, 0.18 eV lower) and at the zone-boundary point k = (0, 0.5, 0) (one valley, 0.23 eV lower). Here k is in the reciprocal axes of the conventional cell. Valleys with a barrier of under 15 meV between them count as one. Where two bands cross, the interpolation can make the crossing look like a valley.", "The sums count the calculated bands' states within 1.2 eV of the band edges, with BoltzTraP2's limit on the Fermi function's argument (fd._FD_XMAX) set to 60. For the second set, our script finds the mean squared velocity at each energy in bins of 0.005 meV, on up to eight randomly shifted k-meshes.", "BoltzTraP2 interpolated the bands from 603 k-points that symmetry leaves distinct, and misses further points near the edges by about 1 meV. The crystal's lattice planes lie up to 10.6 Å apart, so each k-point near a band edge was put on a line of 12 across the zone, at right angles to those planes. As a check, the sums were repeated with lines of half as many, and with a Fourier series that is smoother from one line to the next, each time with other random shifts. That changes the given tables of Seebeck coefficients and conductivities by 2% or less, with a coefficient's size taken as at least 86 μV/K and at most 500.", "The highest power factor is sought among the dopings of 10¹⁷ to 10²¹ per cm³ that give the coefficient the carriers' own sign, and leave the Fermi level within 0.5 eV of the gap. At 600 and 900 K it is still rising at one of those limits."]}, "run_times": {"this_property": ["r²SCAN+SOC single point with band energies, 8 runs (16 atoms, 36 k-points): from 11 s (bands at 4 k-points) to 66 s (bands at 90 k-points) on 16 vCPUs, summing to 3.8 min.", "Gaussian-process model of a hybrid's correction to the bands, 3 runs: 2 to 3 s each on 4 vCPUs (Intel Xeon), summing to 7 s.", "HSE06+SOC single point with band energies, 3 runs (16 atoms, 18 k-points, light settings): from 47 s (bands at 9 k-points) to 1.7 min (bands at 12 k-points) on 32 vCPUs, summing to 3.6 min.", "r²SCAN+SOC single point with band energies, 4 runs (16 atoms, 36 k-points, bands at 81 k-points): 37 s to 3.2 min each on 16 vCPUs (Intel Xeon), summing to 5.5 min.", "BoltzTraP2, band interpolation and Boltzmann transport, 3 runs (16 atoms, 12 bands): from 9 s (478 irreducible k-points) to 13 s (603 irreducible k-points) on 4 vCPUs (AMD EPYC), summing to 34 s.", "BoltzTraP2, band interpolation and search for valleys (16 atoms, 12 bands, 285 irreducible k-points): 2 s on 4 vCPUs (AMD EPYC).", "Together these used 4.4 vCPU-hours."]}}